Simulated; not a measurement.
{"series": "Defects on Zn's site in ZnO, at a charge of +3, as scatterers of heat", "what_changes": "the guest", "about": "These values are gathered from the members' own records, and the series may have further members that aren't given here. A pair of members is compared in the methods that have both. The methods disagree on it if two put it in opposite orders, each by more than any stated margin, and it's otherwise too close to tell if one is within that margin. Signs are counted likewise. A percentage is null where the mean size is within the margin. Agreement between methods doesn't show that they're right.", "quantities": [{"quantity": "the thermal resistivity that 1e20 defects per cm³ add at 300 K, in m K/kW", "methods_and_checks": ["Each value is from VASP's force constants in that method, our T-matrix for one defect, and phono3py's Boltzmann equation, with our own sum over the three lowest branches. HSE06 and PBEsol take part of their force constants from r²SCAN, so the three aren't independent. Scattering by free carriers is left out, and for dopants that give them the measured added resistivity is typically four times r²SCAN's. For other impurities r²SCAN's is typically off by a factor of 1.6, either way. Both missed our pass mark of 1.5. Defects nearly always lower the conductivity, so the tally of signs says little here."], "members": [{"member": "P", "r²SCAN": 25.6, "HSE06": 26.3, "PBEsol": 26.6}, {"member": "V", "r²SCAN": 20.0, "HSE06": 19.8, "PBEsol": 20.2}, {"member": "As", "r²SCAN": 19.9, "HSE06": 19.8, "PBEsol": 19.7}, {"member": "Nb", "r²SCAN": 24.6, "HSE06": 19.7, "PBEsol": 23.2}, {"member": "Mo", "r²SCAN": 26.5}, {"member": "Ta", "r²SCAN": 27.1, "PBEsol": 26.9}, {"member": "Re", "r²SCAN": 27.2}], "agreement": {"all methods": {"on_each_member's_sign": {"agree": 5, "disagree": 0}, "on_each_pair's_order": {"agree": 7, "disagree": 2, "too_close_to_tell": 1}}, "PBEsol against r²SCAN": {"on_each_member's_sign": {"agree": 5, "disagree": 0}, "on_each_pair's_order": {"agree": 10, "disagree": 0}, "mean_difference": -0.12, "mean_absolute_difference_as_percent_of_the_mean_size": 2.6, "mean_absolute_difference_in_changes_between_members_as_percent_of_their_mean_size": 26.0}, "HSE06 against r²SCAN": {"on_each_member's_sign": {"agree": 4, "disagree": 0}, "on_each_pair's_order": {"agree": 3, "disagree": 2, "too_close_to_tell": 1}, "mean_difference": -1.12, "mean_absolute_difference_as_percent_of_the_mean_size": 6.5, "mean_absolute_difference_in_changes_between_members_as_percent_of_their_mean_size": 77.9}}}, {"quantity": "the fall in the conductivity, as a mean over directions, at 300 K with 1e20 defects per cm³, in per cent", "methods_and_checks": ["Each value is from VASP's force constants in that method, our T-matrix for one defect, and phono3py's Boltzmann equation, with our own sum over the three lowest branches. HSE06 and PBEsol take part of their force constants from r²SCAN, so the three aren't independent. Scattering by free carriers is left out, and for dopants that give them the measured added resistivity is typically four times r²SCAN's. For other impurities r²SCAN's is typically off by a factor of 1.6, either way. Both missed our pass mark of 1.5. Defects nearly always lower the conductivity, so the tally of signs says little here."], "members": [{"member": "P", "r²SCAN": 53.8, "HSE06": 57.5, "PBEsol": 53.9}, {"member": "V", "r²SCAN": 47.7, "HSE06": 50.5, "PBEsol": 47.1}, {"member": "As", "r²SCAN": 47.5, "HSE06": 50.5, "PBEsol": 46.4}, {"member": "Nb", "r²SCAN": 52.8, "HSE06": 50.4, "PBEsol": 50.5}, {"member": "Mo", "r²SCAN": 54.8}, {"member": "Ta", "r²SCAN": 55.2, "PBEsol": 54.2}, {"member": "Re", "r²SCAN": 55.4}], "agreement": {"margin": 1.0, "all methods": {"on_each_member's_sign": {"agree": 5, "disagree": 0}, "on_each_pair's_order": {"agree": 5, "disagree": 0, "too_close_to_tell": 5}}, "PBEsol against r²SCAN": {"on_each_member's_sign": {"agree": 5, "disagree": 0}, "on_each_pair's_order": {"agree": 7, "disagree": 0, "too_close_to_tell": 3}, "mean_difference": -0.98, "mean_absolute_difference_as_percent_of_the_mean_size": 2.0, "mean_absolute_difference_in_changes_between_members_as_percent_of_their_mean_size": 24.7}, "HSE06 against r²SCAN": {"on_each_member's_sign": {"agree": 4, "disagree": 0}, "on_each_pair's_order": {"agree": 2, "disagree": 0, "too_close_to_tell": 4}, "mean_difference": 1.78, "mean_absolute_difference_as_percent_of_the_mean_size": 5.9, "mean_absolute_difference_in_changes_between_members_as_percent_of_their_mean_size": 77.1}}}, {"quantity": "the guest's mean stiffness against being moved alone, as a change in per cent from that of the atom that it replaces", "methods_and_checks": ["Each value is from VASP's force constants in that method, our T-matrix for one defect, and phono3py's Boltzmann equation, with our own sum over the three lowest branches. HSE06 and PBEsol take part of their force constants from r²SCAN, so the three aren't independent. Scattering by free carriers is left out, and for dopants that give them the measured added resistivity is typically four times r²SCAN's. For other impurities r²SCAN's is typically off by a factor of 1.6, either way. Both missed our pass mark of 1.5."], "members": [{"member": "P", "r²SCAN": 377.0, "HSE06": 405.0, "PBEsol": 371.0}, {"member": "V", "r²SCAN": 292.0, "HSE06": 322.0, "PBEsol": 292.0}, {"member": "As", "r²SCAN": 292.0, "HSE06": 319.0, "PBEsol": 272.0}, {"member": "Nb", "r²SCAN": 266.0, "HSE06": 293.0, "PBEsol": 272.0}, {"member": "Mo", "r²SCAN": 184.0}, {"member": "Ta", "r²SCAN": 248.0, "PBEsol": 250.0}, {"member": "Re", "r²SCAN": 271.0}], "agreement": {"margin": 2.0, "all methods": {"on_each_member's_sign": {"agree": 5, "disagree": 0}, "on_each_pair's_order": {"agree": 8, "disagree": 0, "too_close_to_tell": 2}}, "PBEsol against r²SCAN": {"on_each_member's_sign": {"agree": 5, "disagree": 0}, "on_each_pair's_order": {"agree": 8, "disagree": 0, "too_close_to_tell": 2}, "mean_difference": -3.6, "mean_absolute_difference_as_percent_of_the_mean_size": 2.3, "mean_absolute_difference_in_changes_between_members_as_percent_of_their_mean_size": 21.1}, "HSE06 against r²SCAN": {"on_each_member's_sign": {"agree": 4, "disagree": 0}, "on_each_pair's_order": {"agree": 5, "disagree": 0, "too_close_to_tell": 1}, "mean_difference": 28.0, "mean_absolute_difference_as_percent_of_the_mean_size": 9.1, "mean_absolute_difference_in_changes_between_members_as_percent_of_their_mean_size": 3.0}}}]}